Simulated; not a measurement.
{"formula": "SrLa4ON4", "space_group": "I4/m", "property": "large polarons", "method": {"name": "r²SCAN, by Fröhlich's model and Feynman's solution of it, from the band masses, the Born charges and the vibrations at Γ", "program": "dft", "known_error": "In our tests on six simple semiconductors and halides, the electrons' coupling lay within 20% of the value that follows from measurements in five (listed by Devreese, arXiv:cond-mat/0004497) and was half of it in CuCl (whose measured phonon we took from memory), and holes, edges of d or f bands and compounds of Pb, Bi or Po weren't tested."}, "notes": ["Masses are in electron masses, at the polar phonons' energy from each band edge, and α is the Fröhlich coupling. The model leaves out short-range forces, which can trap a carrier whatever its α.", "Here k is in the reciprocal vectors of the cell that is given."], "caution": "Some of these results are doubtful; see the notes after them.", "structure": {"cell": {"a": 8.378, "c": 5.26}, "sites": [["Sr", "2a", 0, 0, 0], ["La", "8h", 0.1967, 0.3998, 0], ["O", "2b", 0, 0, 0.5], ["N", "8h", 0.1035, 0.6848, 0]], "relaxed_in": "r²SCAN", "starting_structure": "a calculated one, made by putting other elements into a structure from the Materials Project or the Crystallography Open Database and relaxing it with the learned potential PET-OMat"}, "values": {"electron_frohlich_coupling": null, "electron_polaron_binding_meV": null, "electron_polaron_mass_m_e": null, "hole_frohlich_coupling": null, "hole_polaron_binding_meV": null, "hole_polaron_mass_m_e": null, "mean_longitudinal_polar_phonon_meV": null}, "ground_state": {"method": "r²SCAN", "program": "dft", "energy_above_hull_meV_per_atom": 20, "magnetic_order": "none"}, "notes_on_the_results": {"notes": ["A vibration at Γ is imaginary, at 66i cm⁻¹, so the crystal would distort. That vibration's kinetic energy is 81% N and 12% La.", "ε∞ is 8.00. What follows is for the undistorted crystal, and leaves out any vibration that stays imaginary with the long wave's own field. By the others, 1/ε∞ − 1/ε₀, as a mean over directions, is 0.126. The longitudinal polar modes that screen most lie at about 59 meV. Of all this, only ε∞ counts as a value.", "Electrons, at the zone-boundary point k = (0.5, 0.5, 0): the conductivity mass is 0.50, and α uses ⟨√m⟩² = 0.55. Summed over the polar modes, α is 1.50, and with a mean phonon of 56 meV the length √(ħ/2mω) is 11.1 Å. The polaron is bound by 84.8 meV, and its mass is 0.69. With the band's anisotropy, the coupling is taken to add to the polaron's mass as α = 1.67 would in a round band. By direction and band, the masses run from about 0.35 to 1.5 or more, so one mass stands for them only roughly. None of these numbers for the electrons counts as a value, since the crystal would distort, and since in r²SCAN another valley at the zone-boundary point k = (1, 0, 0), or a flat stretch of the band, lies within 0.05 eV of their edge, and the model leaves that out.", "Holes, at a point near k = (0.67, 0, 0): the conductivity mass is 0.89, and α uses ⟨√m⟩² = 1.5. Summed over the polar modes, α is 2.42, and with a mean phonon of 56 meV the length √(ħ/2mω) is 6.8 Å. The polaron is bound by 141 meV, and its mass is 2.0. With the band's anisotropy, the coupling is taken to add to the polaron's mass as α = 3.67 would in a round band. By direction and band, the masses run from about 0.35 to 6.8 or more, so one mass stands for them only roughly. At 0.40 Å⁻¹ from this edge the band is still within 0.03 eV of it, where even the heaviest fitted mass would put it 0.09 eV away. So the band is flatter along that way than the model takes it to be, or has another valley there, and these carriers' values are rough. None of these numbers for the holes counts as a value, since the crystal would distort.", "With so narrow a calculated gap, ε∞ and a light band's mass can be far off, and the polarons' values with them.", "The remaining notes are on the crystal's structure and ground state.", "At its size, the gap in r²SCAN is typically 20 to 40% too narrow, by our tests, and can be under half the real one."]}, "run_times": {"this_property": ["r²SCAN DFPT Γ-point phonons, permittivity and Born charges with their ground state (10 atoms, 160 k-points, further k-points of its own for the field's response): 54 s on 16 vCPUs (AMD EPYC).", "r²SCAN single point with band energies, 5 runs (10 atoms, 160 k-points): from 9 s (bands at 1 k-point) to 24 s (bands at 91 k-points) on 4 vCPUs (AMD EPYC), summing to 70 s.", "r²SCAN single point with band energies (10 atoms, 160 k-points, bands at 197 k-points): 10 s on 16 vCPUs (AMD EPYC).", "Together these used 22 vCPU-minutes."]}}